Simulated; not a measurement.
{"formula": "CoV2O6", "space_group": "C2/m", "property": "orbital make-up of the electronic states", "method": {"name": "r²SCAN+U (U = 2.3 eV on Co and 1 eV on V), with Löwdin's projections of the states", "program": "our DFT code", "known_error": "In our tests on eleven compounds of Cr to Ni, VASP's U, which acts on other orbitals than our DFT code's, gave the d states 1 to 9 points more of the valence edge, in one made the lowest empty state another band's, and moved the d states' centre up by up to 0.4 eV and the anion's p down by up to 0.6 in the five where those were compared, while another choice of orbitals often changes a share by 10 to 60% of itself."}, "notes": ["Our DFT code projects the states on free atoms' orbitals, made orthogonal by Löwdin's method, and our own script averages over energy, so counts and shares are approximate.", "A shell's centre is the mean energy of the middle 80% of its filled states, over all its element's atoms, and its marks are the means around their 10% and 90% points. Its count includes its share of the bonds, so a formally empty shell has one too.", "What a shell has below the lowest energy that is counted, as in the 2s bands of N, O and F, is left out, so its count can be short.", "Energies are from the valence-band top, and states are counted down to −12 eV. A shell may have gaps between its marks, so its centre is a mean and needn't be a level. Weight in a distant band can pull a mark far out, and the centre too.", "The U lowers the filled states of the shell that it acts on and raises the empty ones, so these figures depend on its size.", "The shares of the highest filled and the lowest empty state are means over any states that are degenerate with them. Those within 0.3 eV can differ, since a flatter band nearby can outweigh that state.", "The rest of the states lies in shells that aren't named, such as most elements' outer s, or in no orbital, as between the atoms. Most metals' empty p shells aren't projected on, so their neighbours' counts and shares take in part of that weight.", "The remaining notes are on the crystal's structure and ground state.", "In our tests on oxides, the gap in r²SCAN with a U missed measured ones by 0.5 eV on average, and was about as often too wide as too narrow.", "r²SCAN+U can choose the wrong magnetic order, or give one to a crystal that really has none."], "caution": "The crystal's structure or ground state is in some doubt; see the notes after the results.", "structure": {"cell": {"a": 9.269, "b": 3.464, "c": 6.7, "beta": 110.84}, "sites": [["Co", "2a", 0, 0, 0], ["V", "4i", 0.1973, 0, 0.6609], ["O", "4i", 0.0408, 0, 0.7285], ["O", "4i", 0.3066, 0, 0.4343], ["O", "4i", 0.35, 0, 0.888]], "relaxed_in": "r²SCAN+U (U = 2.3 eV on Co and 1 eV on V)", "starting_structure": "a calculated one from the Materials Project"}, "values": {"filled_shells": {"Co 3d": {"electrons_per_atom": 7.1, "centre_eV": -2.58, "lower_mark_eV": -5.1, "upper_mark_eV": -0.3}, "V 3d": {"electrons_per_atom": 2.9, "centre_eV": -3.8, "lower_mark_eV": -5.4, "upper_mark_eV": -1.6}, "O 2p": {"electrons_per_atom": 4.8, "centre_eV": -2.98, "lower_mark_eV": -5.2, "upper_mark_eV": -1.0}}, "shares_within_0.3_eV_of_the_valence_band_top_percent": {"Co 3d": 51, "O 2p": 41, "V 3d": 7, "the rest": 1}, "shares_within_0.3_eV_of_the_conduction_band_bottom_percent": {"V 3d": 76, "O 2p": 16, "Co 3d": 4, "the rest": 5}, "shares_of_the_highest_filled_state_percent": {"Co 3d": 64, "O 2p": 29, "V 3d": 6, "the rest": 1}, "shares_of_the_lowest_empty_state_percent": {"V 3d": 79, "O 2p": 13, "Co 3d": 2, "the rest": 6}}, "ground_state": {"method": "r²SCAN+U", "program": "our DFT code", "energy_above_hull_meV_per_atom": 0, "magnetic_order": "antiferromagnetic", "kind_of_order_is_decided_in_this_method": false}, "notes_on_the_results": {"notes": ["The remaining notes are on the crystal's structure and ground state.", "The magnetic order is undecided, since the lowest states are too close to rank with confidence.", "The gap depends on the order: in r²SCAN+U and on the same k-points, another state, with a net moment of 3.0 μB per formula unit, has a gap that is 0.09 eV narrower.", "The electrons with a U may settle in several states, and this is the lowest that a search found in this cell."]}, "run_times": {"this_property": ["Our DFT code, r²SCAN+U single point with density of states (18 atoms, 8×8×8 k-mesh, 17×17×17 k-mesh for the density of states, spin-polarised): 2.7 min on 16 vCPUs (AMD EPYC)."]}}